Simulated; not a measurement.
{"formula": "FePdTeO6", "space_group": "P4_2nm", "property": "a calculation that gave no result", "of": {"calculation": "magnetocrystalline anisotropy", "settings": {"functional": "r2SCAN", "self-consistent": false}}, "method": {"name": "magnetocrystalline anisotropy, for the crystal as relaxed in r²SCAN+U (U = 2.5 eV on Fe)", "program": "dft"}, "notes": ["The remaining notes are on the crystal's structure and ground state.", "r²SCAN+U can choose the wrong magnetic order, or give one to a crystal that really has none."], "caution": "The crystal's structure or ground state is in some doubt; see the notes after the results.", "structure": {"cell": {"a": 4.65, "c": 9.289}, "sites": [["Fe", "2a", 0, 0, 0], ["Pd", "2a", 0, 0, 0.331], ["Te", "2a", 0, 0, 0.6654], ["O", "4c", 0.1872, 0.1872, 0.8271], ["O", "4c", 0.1944, 0.1944, 0.508], ["O", "4c", 0.2044, 0.2044, 0.1592]], "relaxed_in": "r²SCAN+U (U = 2.5 eV on Fe)", "starting_structure": "a calculated one from the Alexandria database"}, "ground_state": {"method": "r²SCAN+U", "program": "dft", "energy_above_hull_meV_per_atom": 25, "magnetic_order": "ferrimagnetic"}, "notes_on_the_results": {"notes": ["The anisotropy is not settled, since the spins' response to spin–orbit coupling comes out unstable. An unstable response may be the method's fault, or the calculated collinear order may be no minimum.", "The remaining notes are on the crystal's structure and ground state.", "A distortion to a lower symmetry strains the crystal by up to 1.3% and shifts atoms by up to 0.08 Å, which is averaged out in the structure that is given.", "The crystal has moments on Pd, which has no U, and in our tests on such compounds so narrow a gap in r²SCAN+U was typically a seventh of HSE06's."]}, "run_times": {"this_calculation": ["r²SCAN single point with force-theorem magnetic anisotropy, stopped by an error, 3 runs (36 atoms, 54 k-points, spin-polarised): 3.5 to 6.5 min each on 16 vCPUs (AMD EPYC), summing to 14 min."]}}